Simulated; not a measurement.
{"formula": "LuTaO4", "space_group": "P2/c", "property": "point defect", "of": {"defect": "Zr on Lu's site"}, "method": {"name": "HSE06 supercell at one k-point, with the atoms held where r²SCAN left them after a search in PBEsol, and corrected for its size", "program": "VASP 6.6.1, with our DFT code for the band gap and the permittivities, and pydefect 0.10.1 for the correction", "known_error": "Twenty donors' levels were 0.13 eV from measured ones on average, but the eight deeper than 0.1 eV were 0.3 off and the worst 1.2."}, "notes": ["Charges from +1 to −1 were calculated, in a supercell of 96 atoms whose images lie 10.9 Å apart. There, at one mean-value k-point, away from Γ, VASP relaxed ten defect structures with PBEsol, and then, with r²SCAN, the best at each charge that the defect held. A relaxation stops, often at its first step in the second functional, once it is predicted to gain under 4 meV more in the first or 8 meV in the second, and that gain is counted. One that runs out of steps may have up to 50 meV left. The size correction (after Kumagai and Oba) uses a static permittivity of 14 to 26 by axis.", "Where Zr has a partly filled d or f shell, its levels are less sure, since its structures and spins are r²SCAN's, and a hybrid too can misplace such a shell.", "Only the nearest neighbours are listed, so longer bonds may be left out.", "The remaining notes are on the crystal's structure and ground state.", "In a wide-gap oxide of Ti, V, Nb, Ta, Mo or W, the gap in r²SCAN is typically 0 to 15% below the measured edge of absorption, by our tests.", "With spin–orbit coupling a gap in r²SCAN is usually too narrow, so it needn't be nearer the real one than the gap without."], "caution": "Some of these results are doubtful; see the notes after them.", "structure": {"cell": {"a": 5.054, "b": 5.426, "c": 5.232, "beta": 96.04}, "sites": [["Lu", "2e", 0, 0.231, 0.25], ["Ta", "2f", 0.5, 0.6968, 0.25], ["O", "4g", 0.2476, 0.0832, 0.595], ["O", "4g", 0.2669, 0.4328, -0.001]], "relaxed_in": "r²SCAN", "starting_structure": "a calculated one from the Materials Project"}, "values": {"host_band_gap_eV": 5.75, "stable_charges": [1, 0, -1], "transition_levels": [{"charges": "+1/0", "above_valence_band_eV": 5.15, "below_conduction_band_eV": 0.61}, {"charges": "0/-1", "above_valence_band_eV": 5.37, "below_conduction_band_eV": 0.38}]}, "ground_state": {"method": "r²SCAN", "program": "our DFT code", "energy_above_hull_meV_per_atom": 0, "magnetic_order": "none"}, "notes_on_the_results": {"notes": ["VASP then ran HSE06 on four of the defect's structures and on the perfect cell, with the atoms held. Those are the states that were stable in r²SCAN or might become so, and the hybrid hasn't tested any other charge. The valence-band top is the perfect cell's highest level, moved by r²SCAN's step from its k-point to the true top, and the gap of 5.8 eV is HSE06's by our DFT code. These values leave out spin–orbit coupling, which narrows the ground state's gap by 0.10 eV.", "As the Fermi level rises through the gap, the defect's charge goes from +1 to 0, then −1. (+1/0) lies 5.15 eV above the valence-band top and 0.61 eV below the conduction-band bottom. (0/−1) lies 5.37 eV above the valence-band top and 0.38 eV below the conduction-band bottom.", "Counting from the valence-band top, the study from r²SCAN's energies, in the same gap, has (+1/0) at 4.81 eV; (0/−1) unsettled at 5.52 eV. That study's energy at a charge of 0 isn't plain r²SCAN's, whose self-interaction tends to spread a carrier. The trapped electron's energy is taken from its orbital, as calculated in the same structure without that carrier.", "At a charge of +1, it has 8 O at 2.13 to 2.48 Å, where Lu had 8 O at 2.23 to 2.54 Å. At a charge of 0, with one unpaired electron and 78% of the atoms' spin on one Ta, it has 8 O at 2.06 to 2.58 Å, where Lu had 8 O at 2.23 to 2.54 Å. At a charge of −1, it has 7 O at 2.08 to 2.37 Å, where Lu had 8 O at 2.23 to 2.54 Å (of which 1 O is now 2.85 Å away), and lies 0.3 Å off the site.", "With self-interaction taken out, the study in r²SCAN traps an electron 0.95 eV from the conduction-band bottom, at a charge of 0. Methods can differ by half an eV or more on such a carrier, even on one structure.", "The charge 0 is stable by only 0.11 eV, which is within this method's error, so it may not be stable at all. In the study in r²SCAN, the last electron at a charge of −1 is bound hardly more deeply, if at all, than one that traps itself in the perfect crystal, which gains 0.53 eV with its self-interaction avoided. So it may belong or pass to the host, and that charge may not be stable. In such a compound of Ta, HSE06's gap may be too wide as well as too narrow, and the levels' depths err with it."]}, "run_times": {"this_property": ["Our DFT code, r²SCAN single point (12 atoms, 72 k-points): 11 s on 4 vCPUs (Intel Xeon).", "Our DFT code, HSE06 single point with band energies (12 atoms, 40 k-points, bands at 5 k-points): 46 s on 16 vCPUs (AMD EPYC).", "Our DFT code, r²SCAN single point with band energies (12 atoms, 126 k-points, bands at 4 k-points): 14 s on 4 vCPUs (Intel Xeon Platinum 8259CL).", "Our DFT code, r²SCAN DFPT Γ-point phonons, permittivity and Born charges with their ground state (12 atoms, 72 k-points, further k-points of its own for the field's response): 4 s on one H100 GPU.", "pydefect, finite-size charge corrections, 19 runs: 2 to 3 s each on 4 vCPUs, summing to 45 s.", "Its runs, timed or not, include those on the perfect crystal, and the semilocal search for the defect's structures."]}}